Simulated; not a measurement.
{"material": "amorphous SiO₂/largely crystalline HfO₂ with an oxide layer of Ra", "family": "dipole layers between amorphous silica and largely crystalline hafnia", "design": {"dopant": "Ra", "codopant": null, "share": 50}, "added_cations_1e14_per_cm2": {"Ra": 7.26}, "method": "Learned potentials made this structure. NEP89 quenched the two films, and PET-MAD relaxed them, and then, with every mass set to 25 u, melted the middle of the stack at 5000 K, held it at 3200 K for 4.5 ps, cooled it to 1400 K in 9 ps and then to 100 K, and relaxed it. r²SCAN at 500 eV (PAW, Γ point, dipole correction) then relaxed it for up to 12 steps, towards 0.12 eV/Å. Atoms tagged 0 stayed where the potentials put them, and those tagged 2 moved as one body. The undoped stacks' and crystalline oxides' values were calculated beforehand in the DFT code, with the same PAW files. A threshold shift is the vacuum step of a blank, which is the same stack with a layer of HfO₂, less this stack's.", "check_against_measurements": "This method missed its check: for six elements, differences between mean shifts were 0.32 V off, where 0.25 was allowed and predicting no change gives 0.44. That supports a large change's direction, and not its size. The other quantities are unchecked. No measured shift was compared for Ra.", "limits": "There is no silicon channel, gate metal or fixed charge, and the layer was put at the interface by hand. The potentials have no explicit long-range electrostatics. PET-MAD's energies favour large dipoles more than r²SCAN's do, so it probably exaggerates differences between layers. The slab's free faces can set its gap. The melt's height is fixed by an assumed volume for each oxide, which the added thickness mostly repeats.", "note": "This is one small glass. Its step scatters from glass to glass by 0.6 to 1.2 V, depending on the layer, so only the mean of many is a prediction. A state's shares are as the DFT code divides it among the atoms, and another division would give other shares.", "zero_of_the_shifts": "The blank only adds HfO₂ to HfO₂, which should shift nothing, yet its vacuum step lies 0.26 ± 0.05 V from that of the stack with no layer, for an unknown cause. So the zero of these shifts is unsure by about that much, and those from the blank were mostly more negative than the measured ones.", "threshold_shift_of_all_cells_V": {"mean": -1.057, "standard_error": 0.083, "cells": 127, "mean_from_the_stack_with_no_layer": -0.793}, "r2SCAN": {"vacuum_step_hafnia_less_silica_eV": 0.135, "slab_gap_eV": 3.6, "highest_filled_state_shares": {"O": 0.95, "Si": 0.0, "Hf": 0.04, "Ra": 0.01}, "lowest_empty_state_shares": {"O": 0.62, "Si": 0.14, "Hf": 0.04, "Ra": 0.21}, "threshold_shift_V": -2.138, "largest_force_left_eV_per_angstrom": 0.04, "dopants": {"Ra": {"effective_coordination_number": 6.04, "oxygen_bond_angstrom": 2.805, "share_of_its_oxygens_on_Si": 0.28, "share_of_its_oxygens_on_Hf": 0.82}}, "Si_O_Si_bridges": 44, "oxygens_on_one_Si": 8, "O_O_bonds": 0}, "structure_from_the_learned_potentials": {"cell_angstrom": [10.5, 10.5, 31.0], "elements": "O O Si O Si Si Si O O O O Si O O O O O O O Si O Si O Si O Si Si O O Si O Si O O O O O Si O O Si O Si Si O O Si O O O O Si Si O O O Si O Si O O O O O O O O Si O Si Si O Hf O O Hf O Hf O O Hf O Hf O O O O O Hf Hf O O Hf O O O O Hf O O Hf O O O O O O O Hf Hf O O O O Hf O Hf O Hf Hf O O Hf Hf Hf O O Hf O O Hf O Hf O O O O Hf O Hf O O O O Ra O O Ra Ra O O Ra O O Ra O Ra Ra Ra O", "tags": "0111000110110110100101010110110110111100010001011111101100011000100111012211111112222121122112112121121111221221212222211222112122222111221121211111111111111111", "positions_angstrom": [[1.367, 3.552, 9.339], [1.696, 4.596, 11.807], [6.9, 4.87, 9.785], [4.128, 4.782, 12.59], [2.68, 0.043, 7.544], [1.785, 3.06, 7.843], [7.221, 2.867, 6.228], [9.907, 6.961, 14.438], [8.606, 1.295, 10.222], [1.906, 1.447, 7.776], [7.765, 7.542, 12.856], [9.474, 7.137, 12.937], [5.672, 4.278, 8.931], [8.755, 9.344, 11.191], [6.419, 5.911, 10.973], [3.459, 10.0, 8.89], [6.789, 1.258, 14.428], [0.466, 3.497, 6.918], [2.461, 7.602, 8.87], [1.712, 0.599, 12.243], [6.526, 1.433, 5.827], [3.212, 8.46, 12.316], [8.234, 2.994, 7.58], [7.779, 10.467, 10.625], [9.153, 5.465, 6.85], [7.368, 6.05, 12.261], [6.805, 1.612, 12.879], [6.089, 9.77, 7.061], [6.715, 0.35, 11.825], [3.075, 10.249, 14.766], [8.081, 5.749, 9.169], [10.363, 9.318, 11.145], [0.158, 0.214, 11.977], [5.876, 3.805, 6.441], [2.218, 0.761, 13.765], [3.72, 9.056, 13.748], [6.694, 5.046, 13.343], [1.266, 3.306, 10.922], [10.291, 7.312, 8.163], [7.688, 7.738, 7.638], [4.943, 3.433, 7.752], [3.497, 4.75, 16.789], [8.811, 6.591, 7.971], [9.366, 3.856, 6.698], [3.839, 0.305, 6.396], [4.137, 8.266, 11.005], [5.399, 0.698, 6.793], [2.049, 1.959, 11.419], [10.202, 3.173, 11.262], [8.994, 5.682, 12.197], [2.578, 6.994, 12.574], [2.657, 5.405, 12.817], [8.72, 2.64, 11.086], [5.242, 8.067, 8.851], [7.632, 3.662, 10.542], [0.036, 7.938, 12.009], [3.756, 8.474, 9.422], [8.5, 3.417, 5.308], [6.584, 8.789, 8.228], [5.652, 2.692, 12.488], [5.231, 3.708, 14.862], [1.533, 9.385, 7.248], [3.312, 3.668, 7.541], [7.314, 9.8, 9.277], [2.299, 9.672, 11.715], [0.505, 9.265, 9.64], [5.182, 1.82, 7.983], [3.026, 5.782, 15.603], [8.262, 2.335, 12.632], [5.367, 4.065, 13.298], [1.046, 8.33, 8.426], [2.14, 5.138, 14.364], [8.456, 9.551, 24.157], [4.958, 0.487, 25.684], [7.587, 5.944, 16.007], [3.254, 1.526, 21.732], [3.424, 2.852, 20.274], [5.502, 2.011, 16.04], [8.386, 1.651, 21.464], [4.441, 5.041, 19.42], [10.108, 2.87, 21.533], [10.203, 5.419, 23.876], [1.451, 4.3, 24.161], [3.206, 0.163, 23.873], [3.204, 5.411, 23.866], [9.827, 0.6, 19.069], [10.206, 0.168, 23.865], [4.409, 6.332, 14.944], [3.282, 6.344, 18.382], [6.706, 6.887, 25.258], [1.454, 0.485, 25.686], [5.211, 1.483, 22.065], [5.222, 3.216, 18.982], [1.451, 2.927, 25.635], [3.315, 0.062, 20.441], [1.916, 5.429, 19.531], [4.95, 2.929, 25.639], [5.734, 5.49, 16.271], [3.203, 2.885, 23.679], [5.204, 6.862, 17.61], [6.794, 3.076, 21.569], [8.453, 5.739, 25.692], [2.963, 8.115, 19.326], [1.429, 4.193, 22.034], [1.344, 9.236, 21.946], [6.29, 1.768, 19.905], [10.204, 8.142, 23.678], [6.704, 8.14, 23.674], [6.645, 0.078, 21.269], [10.205, 6.889, 25.263], [4.955, 5.738, 25.68], [8.43, 9.593, 21.936], [10.206, 2.892, 23.678], [10.228, 3.642, 19.772], [3.206, 6.884, 25.254], [3.205, 8.136, 23.67], [10.206, 1.635, 25.259], [6.706, 0.168, 23.867], [6.706, 1.633, 25.263], [3.202, 4.817, 21.125], [8.489, 4.245, 22.071], [8.456, 0.486, 25.685], [1.455, 9.55, 24.156], [3.205, 1.634, 25.263], [10.11, 10.142, 20.867], [3.617, 6.732, 21.433], [8.454, 8.181, 25.631], [3.191, 8.701, 21.319], [4.954, 8.179, 25.628], [8.457, 2.927, 25.633], [4.954, 4.296, 24.16], [6.706, 5.415, 23.869], [8.455, 4.302, 24.163], [6.696, 0.828, 17.099], [6.812, 4.276, 19.953], [6.249, 3.704, 17.258], [1.457, 8.179, 25.629], [4.956, 9.55, 24.157], [4.234, 2.03, 17.623], [8.642, 1.004, 17.512], [1.457, 5.738, 25.687], [10.113, 8.508, 19.816], [6.7, 2.889, 23.682], [0.954, 1.352, 21.37], [9.398, 4.254, 14.671], [2.255, 6.833, 16.565], [9.341, 2.744, 16.928], [0.318, 8.461, 17.08], [0.201, 6.674, 21.412], [5.03, 9.31, 22.043], [9.075, 10.14, 16.238], [1.502, 2.508, 18.211], [5.036, 4.286, 22.041], [4.405, 0.498, 15.3], [8.577, 4.914, 18.357], [6.523, 9.375, 19.803], [4.589, 9.802, 18.133], [6.343, 6.932, 21.213], [7.024, 9.039, 14.987], [2.215, 9.803, 16.014]]}, "structure_after_r2SCAN": {"cell_angstrom": [10.5, 10.5, 31.0], "elements": "O O Si O Si Si Si O O O O Si O O O O O O O Si O Si O Si O Si Si O O Si O Si O O O O O Si O O Si O Si Si O O Si O O O O Si Si O O O Si O Si O O O O O O O O Si O Si Si O Hf O O Hf O Hf O O Hf O Hf O O O O O Hf Hf O O Hf O O O O Hf O O Hf O O O O O O O Hf Hf O O O O Hf O Hf O Hf Hf O O Hf Hf Hf O O Hf O O Hf O Hf O O O O Hf O Hf O O O O Ra O O Ra Ra O O Ra O O Ra O Ra Ra Ra O", "tags": "0111000110110110100101010110110110111100010001011111101100011000100111012211111112222121122112112121121111221221212222211222112122222111221121211111111111111111", "positions_angstrom": [[1.367, 3.552, 9.339], [1.744, 4.481, 11.803], [6.913, 4.842, 9.805], [4.113, 4.666, 12.73], [2.68, 0.043, 7.544], [1.785, 3.06, 7.843], [7.221, 2.867, 6.228], [9.833, 6.857, 14.466], [8.627, 1.238, 10.26], [1.906, 1.447, 7.776], [7.73, 7.453, 12.872], [9.43, 7.022, 12.966], [5.672, 4.278, 8.931], [8.753, 9.228, 11.128], [6.412, 5.835, 11.003], [3.459, 10.0, 8.89], [6.841, 1.133, 14.479], [0.466, 3.497, 6.918], [2.461, 7.602, 8.87], [1.65, 0.483, 12.28], [6.526, 1.433, 5.827], [3.145, 8.335, 12.309], [8.234, 2.994, 7.58], [7.799, 10.41, 10.653], [9.153, 5.465, 6.85], [7.339, 5.952, 12.319], [6.823, 1.521, 12.946], [6.089, 9.77, 7.061], [6.757, 0.284, 11.858], [3.07, 10.075, 14.772], [8.081, 5.749, 9.169], [10.361, 9.222, 11.169], [0.087, 0.12, 12.029], [5.876, 3.805, 6.441], [2.175, 0.607, 13.791], [3.685, 8.92, 13.705], [6.659, 4.946, 13.39], [1.256, 3.227, 10.927], [10.291, 7.312, 8.163], [7.688, 7.738, 7.638], [4.943, 3.433, 7.752], [3.344, 4.345, 16.825], [8.811, 6.591, 7.971], [9.366, 3.856, 6.698], [3.839, 0.305, 6.396], [4.091, 8.239, 10.994], [5.399, 0.698, 6.793], [1.974, 1.832, 11.41], [10.187, 3.143, 11.224], [8.954, 5.561, 12.242], [2.571, 6.849, 12.547], [2.63, 5.275, 12.894], [8.708, 2.596, 11.115], [5.242, 8.067, 8.851], [7.637, 3.599, 10.493], [-0.011, 7.821, 12.011], [3.756, 8.474, 9.422], [8.5, 3.417, 5.308], [6.584, 8.789, 8.228], [5.652, 2.585, 12.549], [5.254, 3.508, 14.955], [1.533, 9.385, 7.248], [3.312, 3.668, 7.541], [7.314, 9.8, 9.277], [2.169, 9.521, 11.728], [0.505, 9.265, 9.64], [5.182, 1.82, 7.983], [2.868, 5.489, 15.747], [8.248, 2.31, 12.655], [5.357, 3.93, 13.411], [1.046, 8.33, 8.426], [2.03, 4.985, 14.396], [8.311, 8.82, 24.315], [4.813, -0.244, 25.842], [7.42, 5.657, 16.196], [3.118, 0.899, 21.868], [3.307, 2.236, 20.418], [5.469, 1.74, 16.148], [8.264, 0.963, 21.577], [4.277, 4.44, 19.553], [9.956, 2.207, 21.667], [10.058, 4.688, 24.034], [1.306, 3.569, 24.319], [3.061, -0.568, 24.031], [3.059, 4.679, 24.024], [9.706, 0.031, 19.175], [10.061, -0.563, 24.023], [4.258, 6.126, 15.19], [3.088, 5.817, 18.582], [6.56, 6.155, 25.416], [1.308, -0.246, 25.844], [5.065, 0.798, 22.238], [5.108, 2.655, 19.14], [1.306, 2.196, 25.794], [3.212, -0.564, 20.599], [1.768, 4.775, 19.693], [4.805, 2.198, 25.797], [5.577, 5.174, 16.495], [3.058, 2.154, 23.837], [4.996, 6.412, 17.916], [6.656, 2.362, 21.714], [8.307, 5.008, 25.85], [2.728, 7.598, 19.423], [1.292, 3.528, 22.197], [1.191, 8.579, 22.107], [6.091, 1.106, 20.054], [10.059, 7.411, 23.837], [6.559, 7.409, 23.833], [6.467, -0.652, 21.416], [10.06, 6.158, 25.422], [4.81, 5.006, 25.839], [8.271, 8.903, 22.08], [10.061, 2.161, 23.836], [10.011, 3.096, 19.974], [3.06, 6.153, 25.412], [3.06, 7.405, 23.828], [10.061, 0.904, 25.417], [6.561, -0.564, 24.026], [6.56, 0.902, 25.421], [3.052, 4.185, 21.283], [8.339, 3.551, 22.248], [8.311, -0.246, 25.843], [1.31, 8.819, 24.315], [3.06, 0.902, 25.422], [9.948, 9.514, 21.004], [3.456, 6.104, 21.487], [8.309, 7.45, 25.789], [3.009, 8.076, 21.415], [4.809, 7.447, 25.786], [8.312, 2.196, 25.791], [4.809, 3.564, 24.318], [6.56, 4.684, 24.027], [8.31, 3.571, 24.321], [6.647, 0.484, 17.145], [6.703, 3.607, 20.131], [6.105, 3.362, 17.43], [1.312, 7.448, 25.788], [4.811, 8.818, 24.315], [4.152, 1.599, 17.674], [8.587, 0.697, 17.644], [1.312, 5.007, 25.845], [10.02, 7.909, 19.959], [6.555, 2.157, 23.84], [0.823, 0.714, 21.483], [9.228, 4.131, 14.81], [1.993, 6.365, 16.79], [9.306, 2.431, 17.051], [0.342, 8.309, 17.352], [-0.094, 5.916, 21.545], [4.876, 8.602, 22.193], [9.068, 9.912, 16.339], [1.412, 2.166, 18.411], [4.884, 3.604, 22.193], [4.423, 0.324, 15.207], [8.46, 4.506, 18.55], [6.367, 8.698, 19.928], [4.484, 9.339, 18.223], [6.167, 6.19, 21.386], [7.033, 8.899, 15.129], [2.28, 9.548, 16.026]]}, "run_times": ["melt and quench of 2 cells with the learned potential PET-MAD, 64 runs (160 atoms): 1,939 to 7,159 s each on 4 vCPUs (AMD EPYC, Intel Xeon).", "r²SCAN relaxation, 127 runs (160 atoms): 325 to 2,593 s each on 16 vCPUs (AMD EPYC, Intel Xeon).", "HSE06 single point, 4 runs (160 atoms): 514 to 801 s each on 16 vCPUs (AMD EPYC, Intel Xeon)."]}